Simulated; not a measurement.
{"formula": "Mg2TeSe", "space_group": "Cm", "property": "band gap under pressure", "method": {"name": "r²SCAN+rVV10, from cells of slightly less and more volume with the shape and atoms relaxed, at 0 K", "program": "dft", "known_error": "In our tests of r²SCAN on nine mostly stiff crystals without moments, the gap's dE/d ln V was on average 1.0 eV from the measured one and its dE/dP 7 meV per GPa, though a soft crystal's error per GPa can be many times that."}, "notes": ["The slopes leave out spin–orbit coupling, which can change them.", "The remaining notes are on the crystal's structure and ground state.", "The gap in r²SCAN+rVV10 is typically 20 to 30% too narrow, by our tests.", "With spin–orbit coupling a gap in r²SCAN+rVV10 is usually too narrow, so it needn't be nearer the real one than the gap without."], "values": {"gap_slope_with_pressure_meV_per_GPa": 85.8, "gap_slope_with_log_volume_eV": -3.79, "least_direct_gap_slope_with_log_volume_eV": -3.89, "hydrostatic_bulk_modulus_GPa": 44.2}, "structure": {"cell": {"a": 14.476, "b": 4.377, "c": 7.567, "beta": 100.3}, "sites": [["Mg", "2a", 0, 0, 0], ["Mg", "2a", 0.2345, 0, 0.7426], ["Mg", "2a", 0.4795, 0, 0.4596], ["Mg", "2a", 0.7451, 0, 0.2121], ["Te", "2a", 0.4294, 0, 0.7971], ["Te", "2a", 0.6741, 0, 0.5307], ["Se", "2a", 0.1814, 0, 0.0488], ["Se", "2a", 0.9257, 0, 0.2862]], "relaxed_in": "r²SCAN+rVV10", "starting_structure": "a calculated one from the Alexandria database"}, "ground_state": {"method": "r²SCAN+rVV10", "program": "dft", "energy_above_hull_meV_per_atom": 26, "band_gap_eV": 2.73, "band_gap_with_spin_orbit_eV": 2.63, "magnetic_order": "none"}, "notes_on_the_results": {"notes": ["With 2% less and more volume (steps of 0.02 in ln V), and the shape and atoms relaxed, the pressure changes by +0.92 and −0.85 GPa, which is a bulk modulus of 44.2 GPa. Each 1% of volume changes a by 0.33%, b by 0.33% and c by 0.34%, and the angles too.", "The r²SCAN+rVV10 gap changes by +76 meV when squeezed and by −76 meV when stretched, so dE/d ln V is −3.79 eV and dE/dP is 85.8 meV per GPa.", "The least direct gap changes by +78 meV when squeezed and by −78 meV when stretched, so its dE/d ln V is −3.89 eV and its dE/dP is 88.1 meV per GPa."]}, "run_times": {"this_property": ["r²SCAN+rVV10 relaxation in a fixed cell, 7 runs (8 atoms, 160 k-points): from 8 s (1 step) to 25 s (4 steps) on 16 vCPUs (AMD EPYC), summing to 2.1 min.", "r²SCAN+rVV10 single point with band energies, 3 runs (8 atoms): from 16 s (48 k-points, bands at 30 k-points) to 21 s (48 k-points, bands at 45 k-points) on 4 vCPUs (AMD EPYC), summing to 54 s.", "Together these used 38 vCPU-minutes."]}}